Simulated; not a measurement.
{"formula": "LaPd2PtP", "space_group": "P4/nmm", "property": "optical response and colour of a metal", "method": {"name": "r²SCAN", "program": "dft", "known_error": "In our tests on 21 metals, its reflectance near 633 nm missed the measured one by 4 percentage points in the median, but by 19 to 28 in copper, TiN and AuAl₂, and in an earlier test by 38 in VN."}, "notes": ["The spectrum is that of independent particles, without local fields or spin–orbit coupling. The free electrons' damping isn't calculated, but taken as 0.1 eV. The transitions between bands are smeared by 0.1 eV, and their lifetimes, which would smooth peaks and dips, are left out.", "A reflectance is a flat surface's at normal incidence, and the colour is that of its mirror reflection in daylight. They and ε are means over polarisations. The film is free-standing and has that mean ε, and the sunlight is AM1.5G. The sphere is far smaller than the wavelength, and a value for a range is a mean over photon energy. The dip is the lowest clear local minimum from 390 to 750 nm, and its place is only rough.", "r²SCAN misplaces the f levels of La, so the transitions from or to them are unreliable.", "The lowest plasmon is taken as the first energy at which ε₁ rises through zero with an ε₂ under 2, or under 5 if that zero is sharp. The strongest peak of energy loss can lie far higher. Over 8 eV ε₁ often grazes zero, so the plasmon can be many eV wide, and another zero could have counted. Its energy hasn't been tested against measurement."], "structure": {"origin_choice": 2, "cell": {"a": 5.804, "c": 5.505}, "sites": [["La", "2a", 0.75, 0.25, 0], ["Pd", "4e", 0, 0, 0.5], ["Pt", "2c", 0.25, 0.25, 0.1485], ["P", "2c", 0.25, 0.25, 0.7272]], "relaxed_in": "r²SCAN", "starting_structure": "a calculated one, made by putting other elements into a structure from the Materials Project or the Crystallography Open Database and relaxing it with the learned potential PET-OMat"}, "values": {"unscreened_plasma_energy_of_free_electrons_eV": 3.45, "least_unscreened_plasma_energy_over_polarisations_eV": 3.25, "polarisation_of_plasmon_and_onset": "along c", "lowest_plasmon_eV": 13.29, "interband_onset_eV": null, "reflectance_percent": {"450 nm": 51, "550 nm": 45, "633 nm": 46, "650 nm": 47}, "permittivity_at_633_nm": {"ε1": 2.8, "ε2": 14}, "dip_in_reflectance": {"wavelength_nm": 590, "reflectance_percent": 43}, "interband_ε2": {"0.5 eV": 35, "0.75 eV": 56, "1 eV": 33, "1.25 eV": 22, "1.5 eV": 20, "2 eV": 13, "3 eV": 11, "5 eV": 7.2}, "colour_CIELAB": {"L*": 73, "a*": -1, "b*": -5, "C*": 5}, "sunlight_absorbed_by_an_opaque_piece_percent": 46, "daylight_through_a_10_nm_film_percent": 28, "width_of_hyperbolic_range_eV": 0.0, "absorption_of_a_small_sphere_in_water_um2_per_um3": {"400 to 700 nm": 17, "700 to 1350 nm": 6.4}, "mean_interband_ε2_from_800_to_2500_nm": 34}, "ground_state": {"method": "r²SCAN", "program": "dft", "energy_above_hull_meV_per_atom": 0, "magnetic_order": "none"}, "notes_on_the_results": {"notes": ["The free electrons' plasma energy is 3.45 eV (3.2 across c and 3.8 along c). The plasmon is given for light polarised along c, where the crystal conducts best. That polarisation's ε₁ first rises through zero at 0.53 eV, but with an ε₂ of 38 that is too damped to count as a plasmon. The lowest zero that is sharp, or has little loss, is the plasmon at 13.29 eV.", "Up to 8 eV, the mean ε₂ of the transitions between bands has local peaks of 56 at 0.8 eV and 18 at 2.4 eV. For light polarised along c, the ε₂ of the transitions between bands is already over 1 at 0.3 eV, the lowest energy that is looked at, so no onset is given. A clear window, in which it stays under 1 just above the plasmon, is looked for only where the plasmon lies under 5 eV.", "At 633 nm, by axis, ε is 5.3 + 16i across c and −2.1 + 9.4i along c.", "Between 0.5 and 5 eV, a small sphere of it in water absorbs with its most prominent peak at 1.98 eV, where its cross-section for each volume is 14 μm² per μm³ and ε is −1.5 + 9.2i for the polarisation that absorbs most. By 5 eV that cross-section has risen further, to 60. The sphere's plasmon needs ε₁ near −3.5 and a small ε₂.", "From 1.31 eV to 2.02 eV, ε₁ is negative for one polarisation and positive for another, and that is the widest of several such stretches. But to count as hyperbolic it has to be larger in size than ε₂ in both, and no such range is 0.05 eV wide. Within that stretch it comes nearest at 1.92 eV, where ε is 5.0 + 16i across c and −3.3 + 9.9i along c."]}, "run_times": {"this_property": ["r²SCAN single point with independent-particle optics (10 atoms, 320 k-points, 80-point k-mesh for the optics, 181 bands, k·p interpolation between the k-points): 87 s on 4 vCPUs (AMD EPYC)."]}}